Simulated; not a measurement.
{"formula": "TlCdNpCl6", "space_group": "P-31c", "property": "relaxed structure and formation energy", "method": {"name": "r²SCAN+rVV10", "program": "dft", "known_error": "On compounds of Pa to Cm in our tests, with or without rVV10, it missed over 50 measured formation enthalpies by 0.07 to 0.08 eV per atom and 147 volumes by 2.2% on average."}, "notes": ["A learned potential took the relaxation's first steps, and DFT finished it. No distortion of lower symmetry was looked for, except any that an order of spins or orbitals brings, so the crystal may be unstable against one.", "The values with spin–orbit coupling rest on a further run, with no atom moved and the spins started along c. All the others leave it out. With Pa to Cm we haven't tested the coupling's effect on the formation energy against measurement, and it can differ much between functionals and between programs.", "The hull is built from a list of measured and predicted phases of these elements, in the same method. Most of those were relaxed by a learned potential and then loosely by DFT, which in a few left the potential's cell as it was.", "In our tests the cohesive energies of Th to Cm missed by up to 1 eV per atom.", "Without spin–orbit coupling, which lowers free atoms of Tl, Pb, Bi and Po, the cohesive energy is too high.", "The formation energy is relative to hcp Tl, hcp Cd, α-Np and Cl₂ molecules.", "Our list of phases has no other structure of this formula, so none was compared.", "A partly filled 5f shell has several states in r²SCAN, and a calculation can end in one that is up to 0.1 eV per atom above the lowest, with another gap and another ranking of the magnetic orders.", "The moments on neptunium are the spins alone, without the orbital moment, which opposes the spin and is usually as large or larger. The real moments on neptunium, and their order, may be quite different, or they may vanish.", "Neptunium has no stable isotope, so this crystal is radioactive.", "With spin–orbit coupling a gap in r²SCAN+rVV10 is usually too narrow, so it needn't be nearer the real one than the gap without.", "r²SCAN+rVV10 can choose the wrong magnetic order, or give one to a crystal that really has none."], "caution": "Some of these results are doubtful; see the notes after them.", "values": {"formation_energy_eV_per_atom": -1.805, "energy_above_hull_meV_per_atom": 88, "cohesive_energy_eV_per_atom": 3.63, "band_gap_eV": 1.9, "gap_is_direct": true, "least_direct_gap_eV": 1.9, "density_g_per_cm3": 4.53, "volume_Å3_per_atom": 31.2, "magnetic_order": "ferromagnetic", "kind_of_order_is_decided_in_this_method": false, "net_moment_μB_per_formula_unit": 4.0, "formation_energy_with_spin_orbit_eV_per_atom": -1.756, "band_gap_with_spin_orbit_eV": 1.7, "dimensions_of_bonding": 3, "is_polar": false, "nearest_neighbours_Å": {"Cd–Cl": 2.64, "Np–Cl": 2.75, "Tl–Cl": 3.16}, "neighbours": {"Tl": "6 Cl at 3.16 Å [TlCl₆ octahedron]", "Cd": "6 Cl at 2.64 Å [CdCl₆ octahedron, angles 84 to 97°]", "Np": "6 Cl at 2.75 Å [NpCl₆ octahedron, angles 80 to 97°]", "Cl": "1 Cd at 2.64 Å, 1 Np at 2.75 Å and 1 Tl at 3.16 Å"}, "lowest_mixture_of_other_formulas": [{"formula": "TlCdCl3", "space_group": "Pnma", "share_of_atoms": 0.556, "formation_energy_eV_per_atom": -1.38, "structure_is_from": "the Materials Project"}, {"formula": "NpCl3", "space_group": "P6_3/m", "share_of_atoms": 0.444, "formation_energy_eV_per_atom": -2.533, "structure_is_from": "the Materials Project"}], "energy_above_that_mixture_meV_per_atom": 88}, "structure": {"cell": {"a": 7.036, "c": 13.1}, "sites": [["Tl", "2b", 0, 0, 0], ["Cd", "2c", "1/3", "2/3", 0.25], ["Np", "2d", "2/3", "1/3", 0.25], ["Cl", "12i", 0.0124, 0.3799, 0.1333]], "relaxed_in": "r²SCAN+rVV10", "before_relaxation": {"source": "a calculated one from the Alexandria database", "space_group": "P-31c", "cell": {"a": 7.115, "c": 13.755}, "sites": [["Tl", "2b", 0, 0, 0], ["Cd", "2c", "1/3", "2/3", 0.25], ["Np", "2d", "2/3", "1/3", 0.25], ["Cl", "12i", 0.0069, 0.3757, 0.1395]]}}, "notes_on_the_results": {"notes": ["Through its 6 Cl, Tl shares corners with 6 Cd and 6 Np. Through its 6 Cl, Cd shares edges with 3 Np, and corners with 6 Tl. Through its 6 Cl, Np shares edges with 3 Cd, and corners with 6 Tl.", "The magnetic order is undecided, since the lowest states are too close to rank with confidence.", "A distortion to a lower symmetry strains the crystal by up to 1.3% and shifts atoms by up to 0.05 Å, which is averaged out in the structure that is given.", "The band gap is direct, at a point near k = (0.12, 0.1, 0.19). Both edges of the gap belong to the majority spin. The valence bands are as high at M, to within 0.01 eV. The conduction bands are as low at a point near k = (0.17, 0.17, 0.39), to within 0.01 eV. r²SCAN puts the filled 5f levels of neptunium too high and the empty ones too low, so the real gap may be much wider than r²SCAN's, as it was by 1.5 to 2 eV in our tests of three dioxides. Here k is in the reciprocal axes of the conventional cell."]}, "run_times": {"relaxation_and_ground_state": ["The learned potential PET-OMat, first guess at the structure, which DFT may not use (18 atoms): 12 s on 4 vCPUs (AMD EPYC).", "r²SCAN+rVV10 single point, 9 runs (spin-polarised): from 30 s (36 atoms, 9 k-points, light settings) to 3.4 min (36 atoms, 16 k-points, light settings) on 16 vCPUs (Intel Xeon), summing to 19 min.", "r²SCAN+rVV10 single point, 4 runs (18 atoms, spin-polarised, light settings): from 70 s (12 k-points) to 1.7 min (32 k-points) on 4 vCPUs (Intel Xeon), summing to 5.5 min.", "r²SCAN+rVV10 relaxation, 7 runs (spin-polarised): from 56 s (18 atoms, 32 k-points, 2 steps) to 47 min (36 atoms, 12 k-points, 18 steps) on 16 vCPUs (Intel Xeon), summing to 98 min.", "r²SCAN+rVV10 single point with band energies, 3 runs (18 atoms, spin-polarised): from 78 s (12 k-points, bands at 19 k-points) to 7.1 min (96 k-points, bands at 90 k-points) on 16 vCPUs (Intel Xeon), summing to 11 min.", "r²SCAN+rVV10+SOC single point with band energies, 2 runs (18 atoms, 12 k-points): 26 min (bands at 19 k-points) and 93 min (with a search for the band edges over many further k-points) on 16 vCPUs (Intel Xeon).", "Together these used 67 vCPU-hours."]}}